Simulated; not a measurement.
{"formula": "HgTe", "space_group": "F-43m", "property": "Seebeck coefficient against doping and temperature", "of": {"carriers": "holes"}, "method": {"name": "Boltzmann equation at a constant relaxation time, on HSE06's bands with spin–orbit coupling, as our own script fitted them to its levels and r²SCAN's", "program": "The DFT code and BoltzTraP2 26.3.1", "known_error": "In our tests on five undoped semimetals at 300 K, it had the wrong sign in two, and missed the measured coefficients by 8 to 79 μV/K, while it gave another, Fe₂VAl, a false gap of about 1 eV. In our tests on 16 doped crystals with gaps under 1 eV in r²SCAN, it missed 66 measured coefficients by 20 μV/K in the median, and nine in ten by under 70."}, "notes": ["BoltzTraP2 interpolated the bands from 78 k-points that symmetry leaves distinct, and misses further points near the edges by about 2 meV.", "The undoped values hang on the gap, and the coefficient above all on the assumption that electrons and holes have the same relaxation time.", "Each mass is that of one parabolic band with as many holes and the same conductivity or Seebeck coefficient. Those are of the holes alone, and count the undoped crystal's own among them.", "While one sign of carrier conducts, the coefficient depends on how the relaxation time changes with energy, and not on its length. The second set of values has scattering in proportion to the density of states, which in doped crystals missed measurements by more, nearly always falling short, and sometimes had the wrong sign.", "Doping only moves the Fermi level in the static crystal's bands, which is crude at 10²¹ per cm³. Phonon drag and polarons are left out, and whether the crystal can be so doped or so heated isn't calculated."], "caution": "Some of these results are doubtful; see the notes after them.", "values": {"net_doping_per_cm3": [1e+18, 1e+19, 1e+20, 1e+21], "seebeck_coefficient_microvolt_per_K": {"300 K": [-22, 160, 78, null], "600 K": [-44, 75, 136, 52], "900 K": [-45, 18, 168, 78]}, "seebeck_coefficient_with_scattering_by_density_of_states_microvolt_per_K": {"300 K": [-90, -136, 38, null], "600 K": [-71, -103, -25, 16], "900 K": [-63, -80, -89, 25]}, "conductivity_over_relaxation_time_1e18_per_ohm_m_s": {"300 K": [0.49, 0.76, 5.8, null], "600 K": [1.4, 1.3, 5.7, 46], "900 K": [2.5, 2.3, 5.7, 46]}, "undoped_seebeck_coefficient_microvolt_per_K": {"300 K": -61, "600 K": -56, "900 K": -51}, "undoped_seebeck_coefficient_with_scattering_by_density_of_states_microvolt_per_K": {"300 K": -75, "600 K": -66, "900 K": -60}, "undoped_conductivity_over_relaxation_time_1e18_per_ohm_m_s": {"300 K": 0.55, "600 K": 1.4, "900 K": 2.5}, "undoped_carriers_of_each_sign_per_cm3": {"300 K": 1.1e+18, "600 K": 3.6e+18, "900 K": 7.7e+18}, "fermi_level_below_the_valence_band_top_eV": {"300 K": [-0.05, 0.01, 0.13, null], "600 K": [-0.1, -0.05, 0.11, 0.5], "900 K": [-0.15, -0.1, 0.08, 0.48]}, "conductivity_mass_in_electron_masses": {"300 K": [0.43, 0.44, 0.48, null], "600 K": [0.47, 0.47, 0.5, 0.61], "900 K": [0.5, 0.5, 0.52, 0.61]}, "seebeck_mass_in_electron_masses": {"300 K": [0.54, 0.54, 0.58, null], "600 K": [0.57, 0.57, 0.6, 0.88], "900 K": [0.61, 0.61, 0.64, 0.9]}, "highest_power_factor_over_relaxation_time_1e10_W_per_m_K2_s": {"300 K": 3.8, "600 K": 13, "900 K": 28}, "doping_at_that_power_factor_per_cm3": {"300 K": 5e+19, "600 K": 1e+21, "900 K": 1e+21}, "seebeck_coefficient_at_that_power_factor_microvolt_per_K": {"300 K": 113, "600 K": 52, "900 K": 78}, "with_a_coefficient_of_at_least_100_microvolt_per_K": {"highest_power_factor_over_relaxation_time_1e10_W_per_m_K2_s": {"600 K": 11, "900 K": 24}, "doping_at_that_power_factor_per_cm3": {"600 K": 2e+20, "900 K": 5e+20}, "seebeck_coefficient_at_that_power_factor_microvolt_per_K": {"600 K": 105, "900 K": 100}}, "gap_of_these_bands_eV": 0.0}, "structure": {"cell": {"a": 6.526}, "sites": [["Hg", "4a", 0, 0, 0], ["Te", "4c", 0.25, 0.25, 0.25]], "relaxed_in": "r²SCAN+rVV10", "starting_structure": "a measured one from the Crystallography Open Database"}, "ground_state": {"method": "r²SCAN+rVV10", "program": "dft", "energy_above_hull_meV_per_atom": 0, "magnetic_order": "none"}, "notes_on_the_results": {"notes": ["The bands are r²SCAN's, corrected by a fit to HSE06's own levels at 67 k-points. Near the edges the fit misses a point that is left out of it by about 10 meV, on average.", "The bands have next to no gap or overlap, against next to no gap or overlap in r²SCAN with spin–orbit coupling. A narrow gap or an overlap can change much with the method, and these results with it.", "Within 0.3 eV of their top, the valence bands have maxima at Γ (one valley).", "If the real crystal has a gap, even HSE06 may leave it too narrow or closed, since the structure was relaxed without one, which can move the bonds that set it.", "The undoped crystal's own electrons and holes change the coefficient by 10 μV/K or more up to 10¹⁹ per cm³ at 300 K, up to 10¹⁹ at 600 K and up to 10²⁰ at 900 K, and the second set's often at heavier doping and lower temperature too. Those values, of which some even have their sign reversed, hang on the gap, and on giving electrons and holes the same relaxation time.", "A null Seebeck coefficient at one doping is where the Fermi level would lie over 0.5 eV beyond the gap, which wasn't calculated.", "The highest power factor is sought among the dopings of 10¹⁷ to 10²¹ per cm³ that give the coefficient the carriers' own sign, and leave the Fermi level within 0.5 eV of the gap. At 600 and 900 K it is still rising at one of those limits. At 600 and 900 K its coefficient is under 100 μV/K in size, so the carriers' own conduction of heat would leave a poor thermoelectric.", "The remaining notes are on the crystal's structure and ground state.", "The ground state's bands, in r²SCAN+rVV10, touch or overlap only slightly, and that functional can close a real gap."]}, "run_times": {"this_property": ["r²SCAN single point, 2 runs (2 atoms): 2 s (5×5×5 k-mesh) and 5 s (15×15×15 k-mesh) on 4 vCPUs.", "r²SCAN single point with band energies, 3 runs (2 atoms, 9×9×9 k-mesh): from 3 s (bands at 2 k-points) to 11 s (bands at 332 k-points) on 4 vCPUs (AMD EPYC), summing to 20 s.", "r²SCAN+SOC single point with band energies, 6 runs (2 atoms, 9×9×9 k-mesh): from 10 s (bands at 7 k-points) to 17 s (bands at 51 k-points) on 4 vCPUs (AMD EPYC), summing to 77 s.", "Gaussian-process model of a hybrid's correction to the bands, 4 runs: 1 to 2 s each on 4 vCPUs (AMD EPYC), summing to 6 s.", "HSE06+SOC single point with band energies, 3 runs (2 atoms, 5×5×5 k-mesh, light settings): from 69 s (bands at 9 k-points) to 2.8 min (bands at 28 k-points) on 16 vCPUs, summing to 6.0 min.", "BoltzTraP2, band interpolation and Boltzmann transport (2 atoms, 8 bands, 78 irreducible k-points): 10 s on 4 vCPUs (AMD EPYC).", "BoltzTraP2, band interpolation and search for valleys (2 atoms, 8 bands, 78 irreducible k-points): 13 s on 4 vCPUs (AMD EPYC).", "Together these used 1.8 vCPU-hours."]}}